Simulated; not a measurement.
{"material": "amorphous As₃₅Ge₁₃Se₅₂", "nominal_atomic_percent": {"As": 35.0, "Ge": 13.0, "Se": 52.0}, "how_its_cells_were_made": "A learned potential (a NEP) cooled 6 melts of about 100 atoms (starting temperature 1200 K) at 0.7 K/ps, under 0.3 GPa, and another, PET-MAD, annealed them. VASP, in r²SCAN+rVV10 without spin, then relaxed each glass's atoms and volume at 0 K. The melts were cooled under a load, which was chosen to bring six trial glasses near their measured densities. So fast a quench leaves more disorder than a real glass has, and the composition may really crystallise or unmix.", "cell": "Number 1 of 6. One cell's values scatter about the glass's.", "atoms_in_the_cell": {"As": 34, "Ge": 13, "Se": 51}, "structure": {"method": "A learned potential's quench, last relaxed in r²SCAN+rVV10 by our DFT code.", "cubic_cell_side_angstrom": 14.144, "positions_angstrom": {"As": [[8.78, 2.5, 8.88], [6.46, 6.34, 9.38], [4.78, 9.43, 2.95], [9.62, 0.24, 9.56], [11.21, 4.79, 1.73], [6.51, 5.5, 4.5], [6.27, 9.43, 12.09], [13.6, 13.58, 0.87], [0.45, 13.4, 11.34], [10.28, 13.6, 1.07], [3.43, 11.42, 11.43], [9.36, 2.0, 6.53], [13.17, 1.23, 2.57], [1.76, 6.16, 12.91], [4.69, 11.95, 2.57], [1.32, 11.47, 12.75], [10.48, 5.47, 12.2], [5.9, 1.58, 7.8], [1.69, 0.26, 0.19], [5.5, 5.76, 11.65], [8.1, 2.82, 3.23], [5.68, 3.59, 3.1], [10.33, 13.91, 7.2], [1.73, 6.47, 4.64], [0.06, 5.31, 7.23], [1.38, 8.93, 4.53], [14.08, 5.05, 3.6], [9.61, 10.0, 8.01], [13.88, 0.94, 13.07], [13.11, 4.2, 0.27], [13.53, 6.59, 13.68], [11.86, 1.32, 9.89], [3.28, 7.85, 1.32], [12.04, 10.04, 12.21]], "Ge": [[6.7, 3.17, 14.07], [3.83, 1.62, 6.39], [2.31, 0.26, 3.45], [6.62, 13.57, 0.05], [8.08, 10.94, 3.13], [13.17, 8.64, 6.9], [10.62, 11.11, 0.97], [9.02, 11.7, 11.57], [3.14, 13.6, 9.03], [7.09, 8.65, 9.91], [6.84, 9.56, 6.21], [1.9, 4.4, 10.19], [4.47, 4.74, 7.45]], "Se": [[8.89, 8.35, 6.27], [12.69, 10.16, 0.4], [5.48, 13.59, 8.81], [13.16, 9.24, 4.57], [11.09, 0.08, 3.25], [6.68, 4.29, 6.63], [0.17, 9.84, 11.42], [3.17, 5.96, 2.78], [10.95, 3.49, 9.23], [6.97, 9.08, 2.15], [5.23, 1.32, 0.43], [4.48, 7.01, 8.15], [4.47, 0.52, 4.39], [3.91, 9.08, 11.73], [11.44, 12.37, 11.81], [4.79, 8.72, 5.25], [12.17, 6.6, 7.6], [2.33, 12.12, 2.71], [7.2, 11.67, 5.18], [11.98, 10.39, 7.99], [1.77, 6.73, 10.54], [2.5, 11.35, 9.19], [6.87, 7.31, 12.98], [13.41, 3.79, 5.55], [5.84, 4.98, 1.14], [12.5, 6.58, 11.54], [2.0, 2.01, 1.82], [8.78, 5.07, 3.87], [6.98, 3.82, 11.81], [4.06, 3.55, 9.5], [10.3, 10.27, 3.19], [0.18, 0.19, 4.47], [9.49, 8.56, 9.93], [11.65, 3.42, 12.72], [10.02, 6.3, 0.27], [8.07, 13.27, 2.13], [5.04, 11.78, 0.18], [2.51, 0.54, 11.06], [1.82, 3.76, 12.46], [7.95, 13.92, 12.35], [12.3, 6.54, 3.02], [1.98, 0.43, 7.24], [1.35, 8.74, 7.14], [1.31, 8.9, 1.68], [8.76, 2.57, 0.94], [6.25, 10.28, 8.4], [12.59, 0.34, 7.83], [0.09, 3.56, 8.92], [8.95, 10.28, 13.68], [3.0, 3.83, 5.84], [7.37, 0.67, 6.12]]}}, "density": {"method": "The volume that VASP's r²SCAN+rVV10 gave after the learned potential's quench.", "known_error": "It was about 4% under the measured density in 32 chalcogenide glasses and films.", "g_per_cm3": 4.41}, "thermal_conductivity": {"method": "Calculated by the harmonic theory of Allen and Feldman, in r²SCAN+rVV10 without spin, by our plane-wave PAW DFT code. That relaxed the cell's atoms again at its volume, to 0.003 eV/Å, and found its force constants by perturbation theory, at 300 eV and Γ. They were interpolated to 4×4×4 wavevectors, with the long-ranged forces of the Born charges. A mode's diffusivity sums its couplings to the others by the heat flux, and we gave that sum's delta function a Gaussian's standard deviation of 0.42 meV, which is four spacings of the lower half of the modes. The modes have Bose–Einstein statistics, and the structure is frozen at every temperature. Anharmonicity, the long free paths of sound waves, any electrons' heat and a film's interfaces are left out.", "known_error": "It usually reads low, and it failed its check on changes. For about 35 chalcogenide glasses and films at room temperature, it gave a median of about 0.75 of the measured value, and 0.6 to 1.15 for eight in ten. Most bulk selenides read about 0.7, as did Ge₂Sb₂Te₅, the best-measured film, while one laboratory's films and two Te-rich glasses mostly read high. It followed the changes among bulk Ge–Ga–Se glasses, but among like tellurides it did worse than assuming none. Other temperatures are unchecked, and many such glasses soften or crystallise below 600 K.", "at_300_k_w_per_m_k": 0.142, "along_x_y_and_z_at_300_k_w_per_m_k": [0.154, 0.118, 0.155], "by_temperature_w_per_m_k": {"100 K": 0.128, "150 K": 0.136, "200 K": 0.139, "250 K": 0.141, "300 K": 0.142, "400 K": 0.143, "500 K": 0.144, "600 K": 0.144}}, "dielectric_response": {"method": "Perturbation theory in r²SCAN+rVV10 by our DFT code, on one shifted k-point, with the ions' part from the harmonic modes at Γ. One soft mode can dominate that part in a cell.", "known_error": "These weren't checked against measurements, and defect levels in a quenched cell's gap can inflate them. In 99 chalcogenide cells the electronic constant was a median 6% above that of a method in VASP, and the static one 9%.", "electronic_dielectric_constant": 8.11, "static_dielectric_constant": 11.3, "mean_born_charges_e": {"As": 0.97, "Ge": 2.49, "Se": -1.28}}, "run_times": ["r²SCAN+rVV10 relaxation, perturbation theory with a field and Allen–Feldman sums in our DFT code (98 atoms): 1,034 s on 16 vCPUs (AMD EPYC)."]}